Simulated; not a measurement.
{"formula": "La2Si2O7", "space_group": "P-1", "property": "surface energy and band edges", "of": {"face": "(0 1 0)", "termination": "half a plane of O, with O at 0.09 Å beneath it as cut"}, "method": {"name": "r²SCAN on a slab, with HSE06 for the band edges that are marked so", "program": "dft", "known_error": "In our tests on ten faces, ionisation energies were on average 0.4 eV off in HSE06 and 0.8 in r²SCAN, and up to 1.1 and 1.7 too low (MgO), and seven faces' affinities 0.3 and 0.4 eV off on average, and up to 0.9 and 1.2; the surface energy is untested."}, "notes": ["The band edges are the crystal's own, and leave out the face's states in the gap.", "The cut leaves half of one plane on each side, and a face that ends in a whole plane can have very different values.", "The cut breaks 14.1 La–O (2.44 to 2.74 Å) bonds per nm², for the two new faces together.", "The slab is bare and stoichiometric. A learned potential (PET-OMat) chose its cut and starting positions, from which r²SCAN relaxed it, with its middle held. A reconstruction may have been missed.", "The remaining notes are on the crystal's structure and ground state.", "The gap in r²SCAN is typically 20 to 30% too narrow, by our tests."], "structure": {"cell": {"a": 6.821, "b": 6.875, "c": 12.517, "alpha": 82.84, "beta": 88.3, "gamma": 88.88}, "sites": [["La", "2i", 0.0809, 0.3337, 0.1558], ["La", "2i", 0.2377, 0.7152, 0.3518], ["La", "2i", 0.3226, 0.2631, 0.8615], ["La", "2i", 0.3693, 0.8672, 0.6394], ["Si", "2i", 0.1625, 0.8141, 0.0885], ["Si", "2i", 0.1634, 0.1942, 0.4118], ["Si", "2i", 0.2268, 0.3956, 0.6068], ["Si", "2i", 0.4301, 0.7844, 0.8962], ["O", "2i", 0.0037, 0.3266, 0.9517], ["O", "2i", 0.0183, 0.8663, 0.6546], ["O", "2i", 0.0608, 0.9815, 0.15], ["O", "2i", 0.0766, 0.4155, 0.7086], ["O", "2i", 0.0926, 0.2833, 0.5242], ["O", "2i", 0.2937, 0.6384, 0.8385], ["O", "2i", 0.2974, 0.3521, 0.3363], ["O", "2i", 0.2995, 0.9035, 0.9827], ["O", "2i", 0.3035, 0.5971, 0.5423], ["O", "2i", 0.3086, 0.6699, 0.1656], ["O", "2i", 0.3072, 0.0053, 0.447], ["O", "2i", 0.3804, 0.3151, 0.045], ["O", "2i", 0.4026, 0.2505, 0.6531], ["O", "2i", 0.4885, 0.9622, 0.804]], "relaxed_in": "r²SCAN", "starting_structure": "a measured one from the Crystallography Open Database", "slab": {"atoms": 132, "thickness_A": 20.5, "surface_cell": {"a": 6.82, "b": 12.52, "gamma": 91.7}}}, "values": {"surface_energy_J_per_m2": 0.82, "ionisation_energy_eV": 7.56, "electron_affinity_eV": 2.18, "ionisation_energy_hse06_eV": 8.33, "electron_affinity_hse06_eV": 1.49, "gap_at_face_eV": 4.72, "filled_surface_states_above_valence_top_eV": 0.55, "empty_surface_states_below_conduction_bottom_eV": 0.11, "tensile_surface_stress_averaged_over_directions_N_per_m": 1.2, "outer_atoms_move_out_from_slab_middle_A": {"O": -0.11}}, "ground_state": {"method": "r²SCAN", "program": "dft", "energy_above_hull_meV_per_atom": 0, "magnetic_order": "none"}, "notes_on_the_results": {"notes": ["Another cut of this face gives 0.86 J/m²."]}, "run_times": {"this_property": ["The learned potential PET-OMat, first guess at the structure, which DFT may not use (44 atoms): 15 s on 4 vCPUs (Intel Xeon).", "The learned potential PET-OMat, screening and relaxations of candidate slabs, 4 runs: from 4.0 min (at most 128 atoms, 1 face) to 20 min (at most 200 atoms, 9 faces) on 16 vCPUs (AMD EPYC), summing to 39 min.", "r²SCAN relaxation in a fixed cell, 8 runs (cell with vacuum): from 2.9 min (44 atoms, 9 k-points, 5 steps) to 15 min (132 atoms, 6 k-points, 11 steps) on 16 vCPUs, summing to 61 min.", "r²SCAN single point, 15 runs: from 8 s (44 atoms, 18 k-points) to 1.9 min (132 atoms, 6 k-points, cell with vacuum) on 16 vCPUs, summing to 12 min.", "r²SCAN single point (44 atoms, 4 k-points, cell with vacuum): 69 s on 4 vCPUs (Intel Xeon).", "r²SCAN single point with band energies, 6 runs: from 9 s (44 atoms, 18 k-points, bands at 1 k-point) to 13 min (132 atoms, 6 k-points, bands at 17 k-points, cell with vacuum) on 16 vCPUs, summing to 38 min.", "HSE06 single point with band energies (44 atoms, 12 k-points, bands at 4 k-points): 7.3 min on 16 vCPUs (AMD EPYC).", "HSE06 single point (88 atoms, 2 k-points, cell with vacuum): 15 min on 32 vCPUs (AMD EPYC).", "HSE06 single point, 3 runs (cell with vacuum): from 10 min (44 atoms, 4 k-points) to 61 min (88 atoms, 2 k-points) on 16 vCPUs (AMD EPYC), summing to 1.8 h.", "Together these used 79 vCPU-hours.", "These runs were for 4 cuts of its faces together."]}}